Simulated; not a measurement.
{"material": "amorphous Nb₅₁Zn₂₆Ti₂₃ oxide", "family": "optical oxide films and glasses", "design": {"base": "Nb", "second": "Zn", "second_percent": 26, "third": "Ti", "third_percent": 23, "fourth": null, "fourth_percent": 0}, "nominal_atomic_percent": {"Nb": 17.03, "O": 66.61, "Ti": 7.68, "Zn": 8.68}, "method": "One cell of this glass, which learned potentials quenched from the melt and DFT then relaxed. One cell's values scatter about the glass's. Springs kept the hot anions from pairing. So fast a quench leaves more disorder than a real glass has, and the composition may really crystallise or unmix. VASP then calculated the cells in r²SCAN+rVV10 at one k-point, without spin. A cell counts as relaxed if no force is over 0.15 eV/Å. A learned potential proposes how the ions follow a strain or a field, and directions in which it slides are pinned. That can leave one cell's modulus a fifth too high. The moduli are Voigt's averages, an upper bound. Neighbours are counted within 1.32 times the cation's usual distance to its three nearest anions, and their means are over the cations. The mean bond length averages each kind of bond's median. The formation energy is from the elements' crystals and molecules, whose runs had their own cutoff and k-meshes, with no correction. The electrons' responses are plain r²SCAN's. The spectrum is of independent electrons on a finer mesh, with the empty bands raised by HSE06's shift. Tauc's line is fitted where α is 30,000 to 200,000 per cm, and no gap is given where it ends well below the cells' lowest transitions. The index is at 633 nm, from ε∞ in a finite field, with that spectrum's dispersion.", "check_against_measurements": {"summary": "Against measurements on dense films and bulk glasses of oxides and oxynitrides, this method's mean error, and its root-mean-square error in a change, were: density 1% low and 5% (45 cases); Young's modulus 18% low and 21% (29 cases); index 1% high and 3% (34 cases); dielectric constant κ 3% low and 37% (76 cases); Tauc gap 13% low and 23% (31 cases, and 1 with no value). Over amorphous materials of all sorts, they were 1% high and 2% for 50 bond lengths, and 1% high and 13% for 53 coordination numbers. No formation energy or thermal conductivity was compared.", "properties": {"density": {"bar": "met", "least_change_taken_as_resolved": "12%"}, "Young's modulus": {"bar": "missed, with an error in a change of 21% (23% among films), against a bar of 11% and 64% for predicting no change", "least_change_taken_as_resolved": "26%"}, "refractive index": {"bar": "missed, with an error in a change of 4.1% among films, against a bar of 3.5% and 19% for predicting no change", "least_change_taken_as_resolved": "7%"}, "dielectric constant κ": {"bar": "missed, with an error in a change of 37% (45% among films), against a bar of 15% and 90% for predicting no change", "least_change_taken_as_resolved": "57%"}, "Tauc gap": {"bar": "missed, with an error in a change of 23%, against a bar of 9% and 39% for predicting no change", "least_change_taken_as_resolved": "26%"}, "mean bond length": {"bar": "missed, with an error in a change of 2.7% among films, against a bar of 2% and 22% for predicting no change", "least_change_taken_as_resolved": "4%"}, "mean coordination number": {"bar": "missed, with an error in a change of 13% (15% among films), against a bar of 10% and 69% for predicting no change", "least_change_taken_as_resolved": "17%"}}}, "atoms_in_the_cell": {"Nb": 18, "O": 68, "Ti": 7, "Zn": 9}, "density_g_per_cm3": 4.611, "youngs_modulus_gpa": 88.494, "mean_coordination": 5.265, "mean_bond_length_angstrom": 1.961, "formation_energy_ev_per_atom": -2.727, "static_dielectric_constant": 22.346, "refractive_index": 2.182, "tauc_gap_ev": 4.32, "bulk_modulus_gpa": 85.779, "shear_modulus_gpa": 33.317, "electronic_dielectric_constant": 4.526, "hse06_gap_between_levels_at_gamma_ev": 4.356, "failures": [], "structure_from_the_learned_potential": {"cubic_cell_side_angstrom": 10.986, "positions_angstrom": {"Nb": [[10.896, 4.316, 4.622], [8.014, 5.117, 1.35], [2.347, 6.433, 0.265], [0.522, 0.671, 5.026], [8.909, 0.39, 10.511], [2.102, 2.898, 9.337], [1.721, 10.774, 10.972], [8.145, 8.266, 1.953], [10.17, 2.258, 7.633], [9.037, 8.185, 9.659], [4.7, 7.204, 6.705], [2.344, 9.316, 2.765], [6.872, 5.797, 9.232], [0.54, 8.065, 5.592], [4.547, 3.643, 7.361], [4.791, 6.396, 2.354], [3.68, 1.086, 4.849], [5.206, 9.988, 1.7]], "O": [[1.007, 10.403, 1.895], [6.639, 6.633, 2.193], [2.254, 9.864, 9.446], [10.885, 10.859, 10.585], [2.389, 1.438, 10.654], [0.54, 3.28, 10.358], [3.884, 2.279, 8.719], [4.297, 6.399, 0.426], [6.698, 9.234, 2.904], [9.378, 9.076, 2.935], [8.572, 9.329, 0.367], [2.514, 0.394, 6.189], [9.028, 1.03, 1.29], [4.214, 8.191, 2.496], [9.322, 4.203, 0.462], [4.108, 2.251, 3.282], [5.278, 4.639, 9.12], [9.075, 6.593, 2.07], [9.493, 1.728, 9.306], [8.907, 9.891, 8.83], [0.547, 6.172, 4.702], [7.499, 3.727, 2.436], [6.64, 4.851, 0.038], [2.214, 6.739, 9.4], [10.279, 3.78, 2.97], [1.103, 1.939, 8.14], [3.348, 10.239, 1.113], [5.231, 2.404, 10.808], [7.159, 0.708, 10.007], [3.955, 8.582, 7.732], [5.211, 5.287, 6.702], [0.902, 9.875, 4.427], [2.967, 4.326, 10.617], [8.564, 2.19, 6.714], [1.836, 1.539, 4.066], [10.043, 0.945, 3.888], [4.057, 2.765, 5.815], [7.916, 4.743, 8.205], [7.9, 6.869, 10.656], [3.639, 10.402, 3.617], [5.883, 7.253, 8.469], [4.73, 4.262, 1.906], [10.47, 4.138, 7.937], [2.725, 5.686, 2.389], [9.38, 5.009, 5.572], [5.889, 0.645, 1.854], [10.578, 0.447, 6.734], [1.641, 3.101, 1.795], [4.83, 10.816, 8.794], [7.685, 10.669, 5.976], [2.857, 6.617, 6.173], [2.698, 4.203, 7.86], [0.674, 5.621, 0.74], [9.818, 8.568, 5.74], [5.335, 0.369, 5.38], [7.196, 1.99, 4.275], [6.058, 2.25, 7.537], [5.691, 8.106, 5.528], [0.069, 2.78, 5.677], [10.756, 7.887, 9.943], [2.013, 4.229, 4.349], [8.586, 7.095, 8.176], [1.326, 8.92, 6.992], [2.037, 7.86, 3.973], [4.422, 5.965, 4.184], [0.092, 6.609, 7.181], [5.771, 9.209, 0.151], [1.992, 8.049, 1.1]], "Ti": [[9.519, 5.551, 7.314], [4.784, 4.1, 10.954], [7.051, 1.389, 5.938], [5.573, 1.382, 9.212], [2.958, 3.647, 2.762], [2.55, 6.052, 4.33], [0.134, 3.967, 0.964]], "Zn": [[6.439, 9.715, 4.824], [1.258, 8.334, 8.811], [9.211, 10.016, 6.888], [1.766, 5.821, 7.695], [5.952, 2.448, 2.666], [8.765, 2.24, 3.068], [5.13, 8.961, 9.34], [3.107, 10.377, 7.694], [10.153, 10.735, 2.349]]}}, "structure_relaxed_by_dft": {"cubic_cell_side_angstrom": 10.988, "positions_angstrom": {"Nb": [[10.884, 4.297, 4.625], [8.022, 5.122, 1.361], [2.342, 6.425, 0.266], [0.54, 0.673, 5.04], [8.916, 0.37, 10.529], [2.11, 2.915, 9.339], [1.738, 10.792, 10.977], [8.14, 8.262, 1.94], [10.179, 2.249, 7.649], [9.045, 8.186, 9.646], [4.703, 7.205, 6.68], [2.334, 9.316, 2.773], [6.883, 5.806, 9.239], [0.538, 8.063, 5.59], [4.561, 3.652, 7.364], [4.801, 6.397, 2.371], [3.689, 1.096, 4.851], [5.204, 9.988, 1.699]], "O": [[1.007, 10.407, 1.901], [6.647, 6.641, 2.203], [2.257, 9.875, 9.449], [10.89, 10.863, 10.608], [2.407, 1.456, 10.656], [0.538, 3.275, 10.35], [3.9, 2.303, 8.731], [4.294, 6.404, 0.444], [6.691, 9.245, 2.899], [9.366, 9.072, 2.927], [8.584, 9.34, 0.352], [2.507, 0.401, 6.185], [9.031, 1.034, 1.301], [4.213, 8.191, 2.514], [9.318, 4.232, 0.431], [4.112, 2.249, 3.274], [5.289, 4.633, 9.127], [9.087, 6.591, 2.074], [9.507, 1.713, 9.306], [8.911, 9.899, 8.83], [0.546, 6.149, 4.727], [7.5, 3.721, 2.434], [6.628, 4.887, 0.053], [2.213, 6.746, 9.412], [10.25, 3.761, 2.97], [1.124, 1.954, 8.13], [3.337, 10.237, 1.111], [5.247, 2.413, 10.83], [7.167, 0.725, 10.014], [3.957, 8.577, 7.72], [5.233, 5.296, 6.712], [0.911, 9.873, 4.423], [2.964, 4.34, 10.633], [8.574, 2.194, 6.707], [1.842, 1.546, 4.059], [10.052, 0.934, 3.908], [4.054, 2.772, 5.815], [7.932, 4.726, 8.229], [7.897, 6.891, 10.662], [3.638, 10.405, 3.612], [5.872, 7.24, 8.473], [4.734, 4.271, 1.916], [10.482, 4.141, 7.929], [2.723, 5.674, 2.399], [9.372, 4.995, 5.573], [5.868, 0.652, 1.836], [10.587, 0.447, 6.757], [1.617, 3.086, 1.796], [4.835, 10.827, 8.798], [7.693, 10.672, 5.974], [2.854, 6.63, 6.16], [2.709, 4.221, 7.863], [0.676, 5.6, 0.758], [9.817, 8.569, 5.731], [5.33, 0.368, 5.396], [7.188, 1.97, 4.267], [6.056, 2.251, 7.541], [5.695, 8.116, 5.513], [0.083, 2.767, 5.675], [10.764, 7.88, 9.944], [1.993, 4.215, 4.331], [8.578, 7.098, 8.164], [1.323, 8.927, 6.989], [2.002, 7.841, 3.954], [4.409, 5.96, 4.193], [0.089, 6.61, 7.184], [5.759, 9.207, 0.144], [1.998, 8.04, 1.111]], "Ti": [[9.514, 5.546, 7.312], [4.794, 4.11, 10.957], [7.071, 1.393, 5.942], [5.585, 1.385, 9.225], [2.945, 3.627, 2.759], [2.525, 6.04, 4.31], [0.12, 3.948, 0.957]], "Zn": [[6.439, 9.732, 4.815], [1.254, 8.351, 8.814], [9.219, 10.02, 6.889], [1.783, 5.852, 7.687], [5.955, 2.458, 2.63], [8.766, 2.229, 3.083], [5.125, 8.951, 9.333], [3.111, 10.376, 7.687], [10.155, 10.738, 2.361]]}}, "run_times": ["melt and quench on the learned potential PET-MAD-S 1.6 (with VASP's single points, to correct its pressure), 6 runs (96 to 102 atoms): 4,093 to 4,752 s each on 4 vCPUs (Intel Xeon).", "r²SCAN+rVV10 relaxation in VASP, 6 runs (96 to 102 atoms): 747 to 12,397 s each on 16 vCPUs (AMD EPYC, Intel Xeon).", "r²SCAN response to a field in VASP, 3 runs (96 to 102 atoms): 1,366 to 3,335 s each on 16 vCPUs (AMD EPYC, Intel Xeon).", "r²SCAN response to a field in VASP (again, by damped steps, as the Born charges had missed their sum rule), 2 runs (96 to 102 atoms): 2,680 to 4,712 s each on 16 vCPUs (Intel Xeon).", "r²SCAN+rVV10 force constants in VASP, 3 runs (96 to 102 atoms): 1,587 to 1,990 s each on 16 vCPUs (Intel Xeon).", "r²SCAN+rVV10 elastic constants in VASP, 5 runs (96 to 102 atoms): 1,720 to 3,440 s each on 16 vCPUs (AMD EPYC, Intel Xeon).", "HSE06 levels in VASP, 3 runs (96 to 102 atoms): 224 to 363 s each on 16 vCPUs (AMD EPYC, Intel Xeon).", "r²SCAN optical spectrum in VASP, 3 runs (96 to 102 atoms): 752 to 1,202 s each on 16 vCPUs (AMD EPYC, Intel Xeon)."]}